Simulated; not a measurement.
{"material": "Ir(001) on BaWO₄(101) (scheelite structure)", "family": "metal films on oxides and halides", "design": {"metal": "Ir(001)", "substrate": "BaWO4(101)"}, "interface": "Ir(001) on BaWO₄(101) (scheelite structure)", "metal_structure": "fcc", "model": "A clean film on a clean face, at 0 K. It is strained to a common cell with at least six of its atoms to a layer, and never to a smaller one or a multiple of that, even where the two lattices match, so it usually meets the face at many different sites. The work of adhesion is the work to part them, or twice the metal's surface energy if that is less. The contact angle follows from it by the Young–Dupré equation.", "method": "r²SCAN+rVV10 with PAW at 450 eV, in the DFT code. The learned potential PET-MAD searched for the face's reconstruction and the film's placing, and DFT relaxed the lowest that it found, with the ceramic's lower half held and the film's outer layers rigid. There is no dipole correction. Each material's crystal and surface energy, and an insulator's band edges, were calculated once beforehand, and aren't among this design's timed runs.", "check_against_measurements": {"summary": "The work of adhesion was compared with published wetting, mostly read at second hand (Harding 1970, Ogino 1973, Li 1992, Gladkikh 2015, and others). Nearly all is of liquid drops, whose works were divided by 0.78, the median ratio of the liquids' measured tensions to the calculated surface energies. On 46 pairs, changes were 0.73 J/m² off, against 0.84 for predicting none, but changes of substrate alone were no better than predicting none, and Fe, Co and Ni on silica came out about 1 J/m² too low. So the least change is supported only for a change of metal. A single contact angle, fitted to all pairs, does better, at 0.60. Pairs that reacted in the laboratory were left out, though some are allowed here, such as Ti on MgO. The angle was not scored, and the height and the barrier are unchecked. Three pairs that were found later, on Y₂O₃ and BaTiO₃, were missed by 0.4 to 0.6 J/m², and leave those figures nearly as they are. Only 16 of the listed crystals were compared, so the rest are unchecked, as are films of Sb, Bi and compounds.", "properties": {"work of adhesion": {"bar": "missed, with an error in a change of 0.73 J/m² where at most 0.45 was allowed, and 73% of signs right where 80% were needed", "least_change_taken_as_resolved": "0.8 J/m²"}}, "failed": {"a work of adhesion's change between two substrates": "an error in a change of 0.68 J/m², against a bar of 0.45 and 0.60 for predicting no change"}}, "known_limit": "The work to part is the strained film's, while the metal's surface energy is the unstrained one. The contact angle, the cap on the work of adhesion and any interface energy therefore mix the two, and may be biased where the strain changes the film's area by over 5%, as it does in this cell. The size of that bias wasn't calculated.", "warnings": ["There is no Hubbard U, and no spin unless the metal is a magnet, so electrons that pass to the oxide's cations are poorly described."], "work_of_adhesion_J_per_m2": 0.78, "work_to_part_J_per_m2": 0.78, "work_to_part_before_sides_relax_J_per_m2": 1.07, "work_to_part_by_PET_MAD_J_per_m2": 0.33, "given_back_as_sides_relax_J_per_m2": {"film": 0.09, "ceramic": 0.2}, "contact_angle_degrees": 141, "metal_surface_energy_J_per_m2": 3.55, "ceramic_surface_energy_mean_of_both_faces_J_per_m2": 0.69, "first_layer_above_highest_ceramic_atom_angstrom": 2.17, "first_layer_to_nearest_ceramic_atom": {"Ir–Ba": {"least_angstrom": 3.17, "mean_angstrom": 3.64, "film_atoms": 10, "film_atoms_near_the_least": 6, "near_means_within_angstrom": 0.35}, "Ir–O": {"least_angstrom": 2.15, "mean_angstrom": 3.07, "film_atoms": 10, "film_atoms_near_the_least": 3, "near_means_within_angstrom": 0.35}, "Ir–W": {"least_angstrom": 3.63, "mean_angstrom": 4.17, "film_atoms": 10, "film_atoms_near_the_least": 6, "near_means_within_angstrom": 0.35}}, "in_the_top_angstrom_of_a_cell_of_the_bare_face": "3 O and 1 Ba", "area_angstrom2": 77.3, "film_principal_strains": [0.0354, 0.0156], "angle_as_laid_between_film_shortest_in_plane_bond_and_face_shortest_repeat_degrees": 0.0, "k_mesh": [5, 2, 1], "electron_barrier_with_HSE06_edges_eV": 2.88, "ceramic_HSE06_gap_on_its_mesh_eV": 6.33, "barrier_range_over_the_middle_atoms_eV": 0.62, "barrier_definition": "The bulk's HSE06 conduction edge, lined up on the electrostatic potential at the slab's middle atoms, less the slab's r²SCAN+rVV10 Fermi level. The range is the span of those atoms' line-ups. That span is between single sites of a thin, relaxed slab, and isn't the mean's error. In 173 test designs the innermost atoms alone moved the mean by at most about 0.25 eV.", "bulk_HSE06_and_r2SCAN_edges_seconds_on_16_CPUs": 168, "crystals": ["BaWO₄ is indexed in I41/a, with a = 5.615 Å, c = 12.570 Å, as DFT relaxed it. It started from the Materials Project's entry mp-19048, which PET-MAD relaxed first."], "structure_relaxed_by_PET_MAD": {"cell_angstrom": [[2.12, 5.199, 0.0], [-12.748, 5.199, 0.0], [0.0, 0.0, 27.974]], "elements": ["Ba", "Ba", "O", "O", "O", "O", "O", "O", "W", "W", "O", "O", "O", "O", "W", "W", "O", "O", "O", "O", "O", "O", "Ba", "Ba", "Ba", "Ba", "O", "O", "O", "O", "O", "O", "W", "W", "O", "O", "O", "O", "W", "W", "O", "O", "O", "O", "O", "O", "Ba", "Ba", "Ir", "Ir", "Ir", "Ir", "Ir", "Ir", "Ir", "Ir", "Ir", "Ir", "Ir", "Ir", "Ir", "Ir", "Ir", "Ir", "Ir", "Ir", "Ir", "Ir", "Ir", "Ir", "Ir", "Ir", "Ir", "Ir", "Ir", "Ir", "Ir", "Ir", "Ir", "Ir", "Ir", "Ir", "Ir", "Ir", "Ir", "Ir", "Ir", "Ir"], "positions_angstrom": [[-4.735, 4.893, 5.621], [-10.049, 10.092, 5.621], [0.157, 4.12, 5.5], [-7.277, 4.12, 5.5], [-2.626, 3.437, 5.849], [-7.94, 8.636, 5.849], [-2.678, 6.441, 6.377], [-10.112, 6.441, 6.377], [-1.026, 3.404, 6.611], [-6.34, 8.603, 6.611], [-0.538, 1.693, 6.879], [-5.852, 6.892, 6.879], [-5.365, 3.645, 7.792], [-10.678, 8.844, 7.792], [-4.781, 1.962, 7.989], [-10.095, 7.161, 7.989], [-1.059, 4.262, 8.184], [-8.493, 4.262, 8.184], [-3.159, 2.045, 8.727], [-8.473, 7.244, 8.727], [-3.73, 6.19, 9.04], [-11.164, 6.19, 9.04], [-1.073, 0.438, 9.259], [-6.387, 5.637, 9.259], [-2.61, 4.076, 10.468], [-9.997, 4.131, 10.53], [-5.289, 3.727, 10.876], [-10.519, 8.9, 10.838], [-0.456, 2.507, 10.892], [-5.795, 7.674, 11.009], [-0.631, 5.429, 11.724], [-7.906, 5.454, 12.243], [1.118, 2.614, 11.73], [-4.191, 7.777, 11.793], [-3.526, 6.122, 11.97], [-10.929, 6.182, 11.962], [-3.44, 2.746, 12.938], [-8.504, 8.094, 13.025], [-2.831, 1.101, 13.277], [-8.165, 6.473, 13.659], [0.951, 3.281, 13.345], [-6.472, 3.158, 13.442], [-1.19, 1.315, 13.819], [-6.668, 6.538, 14.668], [-1.618, 5.429, 14.608], [-9.503, 5.852, 14.71], [-4.504, 4.877, 14.082], [-11.972, 4.914, 14.073], [-18.051, 14.95, 16.886], [-15.552, 13.939, 16.959], [-13.008, 12.939, 16.869], [-10.469, 11.909, 16.906], [-20.633, 16.055, 16.79], [-17.039, 17.589, 16.767], [-14.497, 16.574, 16.944], [-11.95, 15.535, 16.724], [-9.36, 14.474, 16.91], [-19.611, 18.659, 16.901], [-18.827, 16.809, 18.662], [-16.306, 15.794, 18.692], [-13.711, 14.753, 18.668], [-11.224, 13.764, 18.645], [-8.64, 12.638, 18.675], [-19.898, 14.207, 18.629], [-17.422, 13.162, 18.684], [-14.767, 12.112, 18.682], [-12.285, 11.094, 18.647], [-9.657, 10.105, 18.651], [-18.099, 15.003, 20.557], [-15.549, 13.963, 20.557], [-13.0, 12.923, 20.557], [-10.45, 11.884, 20.557], [-20.648, 16.043, 20.557], [-17.039, 17.602, 20.557], [-14.489, 16.563, 20.557], [-11.94, 15.523, 20.557], [-9.39, 14.483, 20.557], [-19.588, 18.642, 20.557], [-18.844, 16.822, 22.474], [-16.294, 15.783, 22.474], [-13.744, 14.743, 22.474], [-11.195, 13.703, 22.474], [-8.645, 12.663, 22.474], [-19.904, 14.223, 22.474], [-17.354, 13.183, 22.474], [-14.804, 12.143, 22.474], [-12.255, 11.104, 22.474], [-9.705, 10.064, 22.474]]}, "structure_relaxed_by_DFT": {"cell_angstrom": [[2.12, 5.199, 0.0], [-12.748, 5.199, 0.0], [0.0, 0.0, 27.974]], "elements": ["Ba", "Ba", "O", "O", "O", "O", "O", "O", "W", "W", "O", "O", "O", "O", "W", "W", "O", "O", "O", "O", "O", "O", "Ba", "Ba", "Ba", "Ba", "O", "O", "O", "O", "O", "O", "W", "W", "O", "O", "O", "O", "W", "W", "O", "O", "O", "O", "O", "O", "Ba", "Ba", "Ir", "Ir", "Ir", "Ir", "Ir", "Ir", "Ir", "Ir", "Ir", "Ir", "Ir", "Ir", "Ir", "Ir", "Ir", "Ir", "Ir", "Ir", "Ir", "Ir", "Ir", "Ir", "Ir", "Ir", "Ir", "Ir", "Ir", "Ir", "Ir", "Ir", "Ir", "Ir", "Ir", "Ir", "Ir", "Ir", "Ir", "Ir", "Ir", "Ir"], "positions_angstrom": [[-4.735, 4.893, 5.621], [-10.049, 10.092, 5.621], [0.157, 4.12, 5.5], [-7.277, 4.12, 5.5], [-2.626, 3.437, 5.849], [-7.94, 8.636, 5.849], [-2.678, 6.441, 6.377], [-10.112, 6.441, 6.377], [-1.026, 3.404, 6.611], [-6.34, 8.603, 6.611], [-0.538, 1.693, 6.879], [-5.852, 6.892, 6.879], [-5.365, 3.645, 7.792], [-10.678, 8.844, 7.792], [-4.781, 1.962, 7.989], [-10.095, 7.161, 7.989], [-1.059, 4.262, 8.184], [-8.493, 4.262, 8.184], [-3.159, 2.045, 8.727], [-8.473, 7.244, 8.727], [-3.73, 6.19, 9.04], [-11.164, 6.19, 9.04], [-1.073, 0.438, 9.259], [-6.387, 5.637, 9.259], [-2.606, 4.071, 10.467], [-9.995, 4.13, 10.537], [-5.279, 3.714, 10.828], [-10.52, 8.891, 10.813], [-0.462, 2.507, 10.866], [-5.794, 7.669, 10.999], [-0.6, 5.428, 11.661], [-7.898, 5.447, 12.141], [1.106, 2.624, 11.717], [-4.18, 7.778, 11.767], [-3.504, 6.126, 11.942], [-10.923, 6.2, 11.959], [-3.419, 2.731, 12.882], [-8.486, 8.071, 12.979], [-2.788, 1.093, 13.222], [-8.142, 6.439, 13.583], [0.916, 3.33, 13.309], [-6.467, 3.181, 13.403], [-1.14, 1.326, 13.737], [-6.636, 6.499, 14.581], [-1.595, 5.404, 14.534], [-9.485, 5.795, 14.62], [-4.459, 4.86, 14.034], [-11.951, 4.88, 14.033], [-18.057, 14.951, 16.827], [-15.547, 13.952, 16.89], [-13.012, 12.94, 16.814], [-10.448, 11.9, 16.831], [-20.631, 16.071, 16.706], [-17.04, 17.604, 16.686], [-14.489, 16.587, 16.879], [-11.938, 15.536, 16.643], [-9.358, 14.476, 16.839], [-19.602, 18.661, 16.833], [-18.817, 16.815, 18.57], [-16.305, 15.807, 18.594], [-13.699, 14.762, 18.573], [-11.222, 13.764, 18.556], [-8.626, 12.641, 18.582], [-19.895, 14.217, 18.548], [-17.419, 13.166, 18.597], [-14.758, 12.104, 18.591], [-12.28, 11.1, 18.554], [-9.66, 10.094, 18.565], [-18.094, 15.007, 20.468], [-15.544, 13.967, 20.468], [-12.994, 12.927, 20.468], [-10.445, 11.887, 20.468], [-20.643, 16.047, 20.468], [-17.033, 17.606, 20.468], [-14.484, 16.566, 20.468], [-11.934, 15.527, 20.468], [-9.385, 14.487, 20.468], [-19.583, 18.646, 20.468], [-18.838, 16.826, 22.385], [-16.289, 15.786, 22.385], [-13.739, 14.747, 22.385], [-11.19, 13.707, 22.385], [-8.64, 12.667, 22.385], [-19.898, 14.227, 22.385], [-17.349, 13.187, 22.385], [-14.799, 12.147, 22.385], [-12.25, 11.107, 22.385], [-9.7, 10.068, 22.385]]}, "notes_on_the_results": {"warnings": ["The ceramic's top, from which the height is taken, is at its highest O, and 0.35 Å above the bare face's. Of the atoms in its outer 1 Å, 3 of 6 O have risen by 0.26 to 0.67 Å, 1 of 1 W has risen by 0.43 Å and 1 of 6 O has sunk by 0.18 Å. The rest have kept their heights within 0.1 Å."]}, "run_times": ["search of a film's placings with PET-MAD (88 atoms): 108 s on 16 vCPUs (AMD EPYC).", "r²SCAN+rVV10 relaxation of a slab, 5 runs (40 to 88 atoms): 27 to 242 s each on 16 vCPUs (AMD EPYC).", "r²SCAN+rVV10 levels of a slab (88 atoms): 81 s on 16 vCPUs (AMD EPYC)."]}